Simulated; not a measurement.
{"formula": "Sn2S3", "space_group": "Pnma", "property": "self-trapping of a carrier as a small polaron", "of": {"carrier": "electron"}, "method": {"name": "r²SCAN+rVV10 supercell at one k-point, searched from several distortions in PBEsol, with the carrier's self-interaction avoided by taking its energy from an orbital of the distorted, neutral cell and its forces from a run with a twentieth of it, and corrected for the cell's size", "program": "VASP 6.6.1, with our DFT code for the permittivities, and pydefect 0.10.1 for the correction", "known_error": "In 34 cases in oxides and halides, of which only three were free holes, it agreed with measurement on whether a carrier traps itself."}, "notes": ["A starting distortion around a single atom was calculated for Sn, and for no other element.", "Only a few of the crystal's bonds and sites were distorted, so a trap elsewhere isn't ruled out.", "The values leave out spin–orbit coupling."], "caution": "Some of these results are doubtful; see the notes after them.", "values": {"trapping_energy_eV": 0.0}, "structure": {"cell": {"a": 8.974, "b": 3.758, "c": 14.084}, "sites": [["Sn", "4c", 0.0213, 0.25, 0.1682], ["Sn", "4c", 0.163, 0.25, 0.5517], ["S", "4c", 0.0199, 0.25, 0.3935], ["S", "4c", 0.1633, 0.25, 0.996], ["S", "4c", 0.2844, 0.25, 0.7122]], "relaxed_in": "r²SCAN+rVV10", "starting_structure": "a measured one from the Crystallography Open Database"}, "ground_state": {"method": "r²SCAN+rVV10", "program": "our DFT code", "energy_above_hull_meV_per_atom": 0, "magnetic_order": "none"}, "notes_on_the_results": {"notes": ["The supercell has 60 atoms, and its images lie 9.7 Å apart. In that cell, at one mean-value k-point, away from Γ, VASP relaxed four starting distortions with PBEsol, and then with r²SCAN+rVV10 the lowest that stayed localised and the likeliest that didn't. In r²SCAN+rVV10, at that k-point, the undistorted cell's lowest empty orbital is 53% on Sn and 47% on S, counting only what lies within spheres about the atoms, which would miss much of it if it is s-like.", "No self-trapped electron was found. Held on a single Sn (one with 6 S neighbours), it costs 0.02 eV more than a free electron at the conduction-band bottom, and is on the verge of spreading out. So the trapping energy is given as 0, though that cost is within this method's error. A large polaron, wider than the cell, isn't ruled out.", "The remaining notes are on the crystal's structure and ground state.", "At its size, the gap in r²SCAN+rVV10 is typically 20 to 40% too narrow, by our tests, and can be under half the real one."]}, "run_times": {"this_property": ["Our DFT code, r²SCAN single point, 2 runs (20 atoms): 13 s (20 k-points) and 23 s (84 k-points) on 4 vCPUs (AMD EPYC).", "Our DFT code, r²SCAN single point with band energies, 3 runs (20 atoms, 48 k-points): from 8 s (bands at 18 k-points) to 13 s (bands at 75 k-points) on 16 vCPUs (AMD EPYC), summing to 31 s.", "Our DFT code, r²SCAN single point with band energies (20 atoms, 48 k-points, bands at 5 k-points): 23 s on 4 vCPUs (AMD EPYC).", "Our DFT code, r²SCAN DFPT Γ-point phonons, permittivity and Born charges with their ground state (20 atoms, 48 k-points, further k-points of its own for the field's response): 94 s on 16 vCPUs (AMD EPYC).", "pydefect, finite-size charge corrections, 5 runs: 2 to 4 s each on 4 vCPUs (Intel Xeon), summing to 16 s."]}}